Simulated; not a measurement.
{"material": "amorphous SiO₂/largely crystalline HfO₂ with an oxide layer of 50% Ge and 50% Y", "family": "dipole layers between amorphous silica and largely crystalline hafnia", "design": {"dopant": "Y", "codopant": "Ge", "share": 50}, "added_cations_1e14_per_cm2": {"Ge": 3.63, "Y": 3.63}, "method": "Learned potentials made this structure. NEP89 quenched the two films, and PET-MAD relaxed them, and then, with every mass set to 25 u, melted the middle of the stack at 5000 K, held it at 3200 K for 4.5 ps, cooled it to 1400 K in 9 ps and then to 100 K, and relaxed it. r²SCAN at 500 eV (PAW, Γ point, dipole correction) then relaxed it for up to 12 steps, towards 0.12 eV/Å. Atoms tagged 0 stayed where the potentials put them, and those tagged 2 moved as one body. The undoped stacks' and crystalline oxides' values were calculated beforehand in the DFT code, with the same PAW files. A threshold shift is the vacuum step of a blank, which is the same stack with a layer of HfO₂, less this stack's.", "check_against_measurements": "This method missed its check: for six elements, differences between mean shifts were 0.32 V off, where 0.25 was allowed and predicting no change gives 0.44. That supports a large change's direction, and not its size. The other quantities are unchecked. No measured shift was compared for Ge. Measured with Y alone, in other stacks: −0.14 V for 0.1 nm of its oxide, and −0.22 V for 0.7 nm (Zheng et al., IEEE Transactions on Electron Devices, 2022).", "limits": "There is no silicon channel, gate metal or fixed charge, and the layer was put at the interface by hand. The potentials have no explicit long-range electrostatics. PET-MAD's energies favour large dipoles more than r²SCAN's do, so it probably exaggerates differences between layers. The slab's free faces can set its gap. The melt's height is fixed by an assumed volume for each oxide, which the added thickness mostly repeats.", "note": "This is one small glass. Its step scatters from glass to glass by 0.6 to 1.2 V, depending on the layer, so only the mean of many is a prediction. A state's shares are as the DFT code divides it among the atoms, and another division would give other shares.", "zero_of_the_shifts": "The blank only adds HfO₂ to HfO₂, which should shift nothing, yet its vacuum step lies 0.26 ± 0.05 V from that of the stack with no layer, for an unknown cause. So the zero of these shifts is unsure by about that much, and those from the blank were mostly more negative than the measured ones. This layer's mean shift is negative from the blank and positive from the stack with no layer, so the calculation doesn't show which way it moves a threshold.", "threshold_shift_of_all_cells_V": {"mean": -0.162, "standard_error": 0.073, "cells": 127, "mean_from_the_stack_with_no_layer": 0.098}, "r2SCAN": {"vacuum_step_hafnia_less_silica_eV": -1.416, "slab_gap_eV": 3.435, "highest_filled_state_shares": {"Si": 0.04, "O": 0.95, "Hf": 0.0, "Y": 0.01, "Ge": 0.0}, "lowest_empty_state_shares": {"Si": 0.02, "O": 0.56, "Hf": 0.18, "Y": 0.06, "Ge": 0.19}, "threshold_shift_V": -0.124, "largest_force_left_eV_per_angstrom": 0.113, "dopants": {"Ge": {"effective_coordination_number": 3.95, "oxygen_bond_angstrom": 1.772, "share_of_its_oxygens_on_Si": 0.2, "share_of_its_oxygens_on_Hf": 0.67}, "Y": {"effective_coordination_number": 5.38, "oxygen_bond_angstrom": 2.266, "share_of_its_oxygens_on_Si": 0.35, "share_of_its_oxygens_on_Hf": 0.5}}, "Si_O_Si_bridges": 44, "oxygens_on_one_Si": 9, "O_O_bonds": 0}, "structure_from_the_learned_potentials": {"cell_angstrom": [10.5, 10.5, 30.0], "elements": "Si O Si O O O O Si Si Si O Si Si O O O O O Si O O O Si Si O O Si O O Si Si O Si O O O O O Si O O Si O O O O O Si Si O O O O Si Si O O O O O O Si Si O O O O Si O Si O O O Hf Hf O Hf Hf O Hf Hf O O O O O O O O O Hf Hf Hf O O O O O O O Hf Hf Hf Hf O O O O Hf O O O Hf O O Hf O O O O O Hf O O O O O Hf O O O O Hf O Hf Hf Hf Hf O O O O O Hf O Y O O Y O Ge O O O O Y O Ge Ge Ge O Y O O O O", "tags": "1111100100001101100111010101011000010011100001010010110000011100101110112221112112112111112221111212111212121111121222121121221211121111121112211111111111111111111111", "positions_angstrom": [[6.274, 6.838, 9.906], [9.954, 9.641, 12.86], [1.688, 4.135, 10.877], [3.575, 1.536, 12.575], [7.089, 0.417, 9.913], [4.228, 0.771, 6.299], [3.615, 0.023, 8.654], [0.007, 6.708, 10.514], [8.544, 1.323, 6.415], [1.654, 8.799, 6.92], [7.317, 7.693, 6.397], [6.32, 3.353, 6.452], [7.578, 2.701, 12.014], [7.291, 3.05, 10.422], [10.498, 6.438, 8.841], [6.454, 6.125, 11.307], [9.098, 6.783, 11.225], [3.289, 8.769, 6.75], [4.272, 9.977, 7.269], [6.506, 8.432, 10.027], [1.776, 10.358, 12.559], [7.978, 3.962, 12.855], [1.027, 1.058, 6.131], [5.947, 3.038, 9.494], [3.034, 5.487, 8.316], [4.834, 2.119, 10.273], [7.544, 6.204, 7.039], [0.858, 8.063, 11.079], [8.376, 9.32, 8.28], [4.959, 1.387, 11.701], [10.401, 0.7, 16.111], [3.107, 3.1, 7.426], [0.102, 6.146, 7.261], [7.594, 2.522, 5.867], [7.888, 10.376, 6.0], [8.719, 1.535, 12.246], [9.104, 5.886, 6.732], [1.35, 9.315, 8.461], [2.101, 1.288, 11.826], [9.572, 10.465, 10.401], [0.723, 5.381, 11.273], [2.081, 4.222, 7.961], [1.308, 1.248, 7.736], [0.946, 4.78, 6.953], [2.177, 1.953, 5.353], [1.493, 2.82, 11.874], [8.712, 1.345, 8.06], [6.489, 9.742, 10.878], [7.343, 9.203, 7.0], [6.665, 4.953, 6.459], [5.507, 6.072, 14.601], [1.139, 9.95, 5.872], [5.092, 10.274, 11.493], [3.999, 5.419, 9.615], [8.544, 0.18, 9.184], [5.803, 9.532, 7.391], [6.145, 2.661, 7.93], [0.892, 7.412, 6.611], [7.179, 6.339, 8.618], [6.173, 2.0, 12.555], [1.393, 3.681, 9.345], [8.947, 10.469, 11.939], [2.012, 0.276, 8.848], [4.918, 3.121, 5.615], [3.198, 4.769, 10.89], [10.025, 1.533, 5.771], [1.904, 0.906, 10.292], [0.882, 8.936, 12.479], [5.279, 4.481, 9.376], [3.613, 2.255, 6.126], [4.643, 6.878, 9.653], [7.553, 9.642, 12.106], [2.071, 9.656, 22.798], [9.077, 7.984, 23.929], [0.338, 5.548, 22.32], [0.392, 1.16, 21.567], [9.099, 2.662, 21.716], [0.814, 6.175, 14.499], [9.087, 4.558, 22.826], [3.999, 5.588, 18.506], [5.601, 7.909, 20.214], [7.328, 6.739, 24.057], [4.074, 6.21, 20.398], [7.084, 1.028, 21.485], [5.575, 1.592, 23.503], [3.801, 8.919, 20.58], [5.538, 9.792, 19.028], [9.186, 6.139, 18.722], [0.236, 9.053, 20.852], [5.373, 1.885, 19.487], [3.818, 0.257, 23.336], [7.319, 0.256, 23.347], [5.575, 7.993, 23.922], [9.013, 1.617, 19.925], [3.812, 3.623, 21.262], [9.174, 7.28, 14.394], [5.638, 7.021, 18.32], [3.83, 9.179, 24.639], [0.309, 7.985, 18.616], [9.078, 1.588, 23.519], [0.117, 0.298, 19.692], [1.644, 2.599, 17.812], [3.849, 0.287, 19.569], [3.838, 5.551, 22.319], [9.947, 4.754, 14.864], [2.077, 1.592, 23.501], [7.197, 6.219, 20.252], [2.066, 7.085, 22.122], [7.366, 5.655, 18.166], [3.781, 1.072, 21.449], [0.312, 2.405, 15.886], [3.793, 9.249, 16.01], [2.046, 2.684, 21.722], [5.588, 4.565, 22.816], [7.362, 8.833, 20.546], [0.317, 0.254, 23.346], [5.568, 7.084, 22.116], [3.827, 6.737, 24.06], [7.685, 7.128, 16.744], [0.323, 9.174, 24.647], [2.403, 4.388, 18.422], [7.34, 0.266, 19.6], [7.317, 9.177, 24.647], [3.863, 6.184, 16.563], [2.087, 4.562, 22.817], [0.328, 6.733, 24.066], [7.328, 3.6, 21.274], [7.343, 5.549, 22.318], [0.591, 6.271, 20.401], [2.541, 7.102, 18.529], [5.656, 4.344, 18.217], [5.577, 9.657, 22.787], [5.425, 2.478, 17.452], [1.846, 1.915, 19.646], [0.709, 5.94, 18.348], [9.196, 7.847, 20.068], [5.569, 2.659, 21.677], [2.074, 7.988, 23.927], [9.968, 9.384, 16.244], [0.904, 6.685, 16.374], [0.31, 3.668, 21.264], [9.08, 7.081, 22.121], [9.071, 9.652, 22.801], [1.938, 8.069, 20.261], [7.999, 4.024, 16.917], [1.662, 8.754, 16.939], [2.075, 9.88, 18.99], [7.125, 1.153, 17.67], [5.413, 7.746, 16.162], [2.554, 5.212, 14.357], [7.289, 0.53, 16.011], [5.749, 1.247, 15.599], [0.215, 0.948, 17.745], [8.862, 1.076, 15.498], [1.427, 0.232, 15.618], [7.85, 6.05, 12.822], [4.339, 3.496, 15.858], [9.604, 3.752, 16.228], [8.711, 8.224, 15.755], [4.123, 5.106, 15.152], [8.978, 9.715, 19.024], [3.545, 0.675, 15.204], [0.098, 4.052, 17.701], [3.533, 1.552, 17.472], [7.209, 9.309, 15.592], [1.347, 7.946, 13.667]]}, "structure_after_r2SCAN": {"cell_angstrom": [10.5, 10.5, 30.0], "elements": "Si O Si O O O O Si Si Si O Si Si O O O O O Si O O O Si Si O O Si O O Si Si O Si O O O O O Si O O Si O O O O O Si Si O O O O Si Si O O O O O O Si Si O O O O Si O Si O O O Hf Hf O Hf Hf O Hf Hf O O O O O O O O O Hf Hf Hf O O O O O O O Hf Hf Hf Hf O O O O Hf O O O Hf O O Hf O O O O O Hf O O O O O Hf O O O O Hf O Hf Hf Hf Hf O O O O O Hf O Y O O Y O Ge O O O O Y O Ge Ge Ge O Y O O O O", "tags": "1111100100001101100111010101011000010011100001010010110000011100101110112221112112112111112221111212111212121111121222121121221211121111121112211111111111111111111111", "positions_angstrom": [[6.297, 6.823, 9.917], [9.944, 9.724, 12.868], [1.699, 4.236, 10.877], [3.565, 1.591, 12.459], [7.086, 0.417, 9.9], [4.228, 0.771, 6.299], [3.615, 0.023, 8.654], [-0.026, 6.768, 10.489], [8.544, 1.323, 6.415], [1.654, 8.799, 6.92], [7.317, 7.693, 6.397], [6.32, 3.353, 6.452], [7.529, 2.71, 11.992], [7.271, 3.09, 10.407], [10.498, 6.438, 8.841], [6.444, 6.057, 11.288], [9.053, 6.776, 11.149], [3.289, 8.769, 6.75], [4.272, 9.977, 7.269], [6.561, 8.408, 10.074], [1.709, 10.487, 12.426], [7.858, 3.916, 12.925], [1.027, 1.058, 6.131], [5.943, 3.08, 9.468], [3.034, 5.487, 8.316], [4.809, 2.142, 10.179], [7.544, 6.204, 7.039], [0.786, 8.142, 11.06], [8.376, 9.32, 8.28], [4.934, 1.385, 11.577], [10.665, 0.834, 15.66], [3.107, 3.1, 7.426], [0.102, 6.146, 7.261], [7.594, 2.522, 5.867], [7.888, 10.376, 6.0], [8.706, 1.584, 12.189], [9.104, 5.886, 6.732], [1.35, 9.315, 8.461], [2.06, 1.41, 11.754], [9.572, 10.472, 10.398], [0.787, 5.517, 11.343], [2.081, 4.222, 7.961], [1.308, 1.248, 7.736], [0.946, 4.78, 6.953], [2.177, 1.953, 5.353], [1.476, 2.932, 11.869], [8.712, 1.345, 8.06], [6.49, 9.743, 10.868], [7.343, 9.203, 7.0], [6.665, 4.953, 6.459], [5.838, 6.199, 14.218], [1.139, 9.95, 5.872], [5.058, 10.268, 11.422], [4.016, 5.46, 9.593], [8.544, 0.18, 9.184], [5.803, 9.532, 7.391], [6.145, 2.661, 7.93], [0.892, 7.412, 6.611], [7.179, 6.339, 8.618], [6.136, 1.956, 12.459], [1.365, 3.766, 9.361], [8.929, 10.517, 11.924], [2.012, 0.276, 8.848], [4.918, 3.121, 5.615], [3.221, 4.815, 10.869], [10.025, 1.533, 5.771], [1.906, 1.05, 10.217], [0.875, 9.059, 12.423], [5.283, 4.519, 9.331], [3.613, 2.255, 6.126], [4.664, 6.915, 9.642], [7.533, 9.7, 12.118], [2.308, 9.778, 22.271], [9.314, 8.106, 23.401], [0.575, 5.67, 21.793], [0.638, 1.279, 21.04], [9.339, 2.783, 21.198], [1.038, 6.204, 13.988], [9.324, 4.68, 22.298], [4.215, 5.719, 17.986], [5.825, 8.044, 19.698], [7.565, 6.861, 23.529], [4.285, 6.349, 19.874], [7.31, 1.149, 20.97], [5.812, 1.714, 22.976], [4.02, 9.054, 20.047], [5.77, 9.925, 18.504], [9.426, 6.158, 18.284], [0.471, 9.154, 20.313], [5.597, 2.023, 19.003], [4.055, 0.379, 22.808], [7.556, 0.378, 22.82], [5.812, 8.115, 23.395], [9.241, 1.721, 19.437], [4.049, 3.751, 20.742], [9.376, 7.341, 14.063], [5.849, 7.144, 17.823], [4.067, 9.301, 24.111], [0.513, 8.052, 18.054], [9.315, 1.71, 22.991], [0.366, 0.417, 19.173], [1.902, 2.714, 17.293], [4.056, 0.412, 19.033], [4.075, 5.673, 21.791], [10.15, 4.804, 14.283], [2.314, 1.714, 22.973], [7.403, 6.339, 19.739], [2.303, 7.208, 21.594], [7.61, 5.767, 17.681], [4.003, 1.187, 20.924], [0.605, 2.509, 15.312], [4.062, 9.362, 15.58], [2.289, 2.804, 21.199], [5.825, 4.687, 22.288], [7.6, 8.947, 20.024], [0.554, 0.376, 22.818], [5.805, 7.207, 21.589], [4.064, 6.859, 23.532], [7.95, 7.34, 16.384], [0.56, 9.296, 24.12], [2.632, 4.499, 17.927], [7.591, 0.374, 19.106], [7.554, 9.299, 24.12], [4.083, 6.367, 16.047], [2.324, 4.684, 22.29], [0.565, 6.856, 23.538], [7.568, 3.722, 20.752], [7.58, 5.671, 21.791], [0.854, 6.388, 19.886], [2.763, 7.212, 17.997], [5.901, 4.49, 17.748], [5.814, 9.779, 22.259], [5.69, 2.63, 17.005], [2.11, 2.026, 19.13], [0.929, 6.001, 17.839], [9.44, 7.962, 19.527], [5.806, 2.781, 21.154], [2.311, 8.11, 23.4], [10.234, 9.554, 15.794], [1.134, 6.644, 15.874], [0.548, 3.788, 20.736], [9.318, 7.203, 21.593], [9.308, 9.774, 22.274], [2.171, 8.174, 19.717], [8.244, 4.171, 16.371], [1.916, 8.752, 16.33], [2.278, 9.99, 18.438], [7.402, 1.317, 17.229], [5.677, 7.927, 15.731], [2.842, 5.355, 13.84], [7.551, 0.701, 15.576], [6.002, 1.403, 15.19], [0.382, 1.182, 17.279], [9.119, 1.248, 15.071], [1.719, 0.355, 15.273], [7.855, 6.005, 12.822], [4.567, 3.668, 15.432], [9.832, 3.808, 15.667], [8.967, 8.398, 15.35], [4.388, 5.258, 14.683], [9.229, 9.832, 18.503], [3.819, 0.808, 14.84], [0.341, 4.138, 17.123], [3.802, 1.684, 17.0], [7.473, 9.48, 15.171], [1.518, 8.159, 13.594]]}, "run_times": ["melt and quench of 2 cells with the learned potential PET-MAD, 64 runs (166 atoms): 2,985 to 5,822 s each on 4 vCPUs (AMD EPYC, Intel Xeon).", "r²SCAN relaxation, 128 runs (166 atoms): 103 to 894 s each on 16 vCPUs (AMD EPYC, Intel Xeon).", "HSE06 single point, 4 runs (166 atoms): 470 to 863 s each on 16 vCPUs (AMD EPYC, Intel Xeon)."]}